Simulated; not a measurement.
{"formula": "SrCa2GaN", "space_group": "P4/mmm", "property": "optical response and colour of a metal", "method": {"name": "r²SCAN+rVV10", "program": "dft", "known_error": "In our tests on 21 metals, its reflectance near 633 nm missed the measured one by 4 percentage points in the median, but by 19 to 28 in copper, TiN and AuAl₂, and in an earlier test by 38 in VN."}, "notes": ["The spectrum is that of independent particles, without local fields or spin–orbit coupling. The free electrons' damping isn't calculated, but taken as 0.1 eV. The transitions between bands are smeared by 0.1 eV, and their lifetimes, which would smooth peaks and dips, are left out.", "A reflectance is a flat surface's at normal incidence, and the colour is that of its mirror reflection in daylight. They and ε are means over polarisations. The film is free-standing and has that mean ε, and the sunlight is AM1.5G. The sphere is far smaller than the wavelength, and a value for a range is a mean over photon energy. The dip is the lowest clear local minimum from 390 to 750 nm, and its place is only rough.", "These are the figures of the magnetic order that is given, and can change much with that order. The plasma energy and colour can be far off if the moments are false.", "The lowest plasmon is taken as the first energy at which ε₁ rises through zero with an ε₂ under 2, or under 5 if that zero is sharp. The strongest peak of energy loss can lie far higher.", "The remaining notes are on the crystal's structure and ground state.", "r²SCAN+rVV10 can give a metal moments that are too large, or that the real one lacks, and can choose the wrong order."], "values": {"unscreened_plasma_energy_of_free_electrons_eV": 2.35, "polarisation_of_plasmon_and_onset": "along c", "lowest_plasmon_eV": 6.66, "interband_onset_eV": null, "reflectance_percent": {"450 nm": 27, "550 nm": 26, "633 nm": 25, "650 nm": 25}, "permittivity_at_633_nm": {"ε1": 3.9, "ε2": 5.2}, "dip_in_reflectance": {"wavelength_nm": 650, "reflectance_percent": 25}, "interband_ε2": {"0.5 eV": 16, "0.75 eV": 8.3, "1 eV": 7.3, "1.25 eV": 11, "1.5 eV": 7.3, "2 eV": 5.1, "3 eV": 7.3, "5 eV": 3.4}, "colour_CIELAB": {"L*": 58, "a*": 0, "b*": -2, "C*": 2}, "sunlight_absorbed_by_an_opaque_piece_percent": 64, "daylight_through_a_10_nm_film_percent": 56, "width_of_hyperbolic_range_eV": null, "absorption_of_a_small_sphere_in_water_um2_per_um3": {"400 to 700 nm": 16, "700 to 1350 nm": 13}, "mean_interband_ε2_from_800_to_2500_nm": 9.2}, "structure": {"cell": {"a": 4.818, "c": 5.26}, "sites": [["Sr", "1a", 0, 0, 0], ["Ca", "2e", 0, 0.5, 0.5], ["Ga", "1c", 0.5, 0.5, 0], ["N", "1b", 0, 0, 0.5]], "relaxed_in": "r²SCAN+rVV10", "starting_structure": "a calculated one from the Alexandria database"}, "ground_state": {"method": "r²SCAN+rVV10", "program": "dft", "energy_above_hull_meV_per_atom": 92, "magnetic_order": "antiferromagnetic"}, "notes_on_the_results": {"notes": ["The free electrons' plasma energy is 2.35 eV (2.3 across c and 2.4 along c). The plasmon is given for light polarised along c, where the crystal conducts best. That polarisation's ε₁ first rises through zero at 0.99 eV, but with an ε₂ of 4.2 that is too damped to count as a plasmon. With such a loss a zero counts only if its width is under a fifth of its energy, and this one's width is 0.35 eV. The lowest zero that is sharp, or has little loss, is the plasmon at 6.66 eV. By axis, the lowest plasmons are: 5.04 eV (a zero at 0.88 eV is too damped) across c and 6.66 eV (a zero at 0.99 eV is too damped) along c.", "Up to 8 eV, the mean ε₂ of the transitions between bands has local peaks of 11 at 1.3 eV, 8.9 at 3.4 eV and 4.7 at 5.6 eV. For light polarised along c, the ε₂ of the transitions between bands is already over 1 at 0.3 eV, the lowest energy that is looked at, so no onset is given. A clear window, in which it stays under 1 just above the plasmon, is looked for only where the plasmon lies under 5 eV.", "At 633 nm, depending on the polarisation, it reflects 24% across c and 27% along c, a contrast of 2 points by the unrounded values.", "Between 0.5 and 5 eV, a small sphere of it in water absorbs with its most prominent peak at 4.92 eV, where its cross-section for each volume is 96 μm² per μm³ and ε is −1.6 + 4.3i for the polarisation that absorbs most. The sphere's plasmon needs ε₁ near −3.5 and a small ε₂.", "From 0.74 eV to 1.01 eV the crystal is hyperbolic: ε₁ is negative for one polarisation and positive for another, and in both larger in size than ε₂. The loss matters least at 0.88 eV, where ε is 0.14 + 9.0i across c and −3.1 + 4.8i along c. Its lower end is set by the positive ε₁, and just beyond it ε is 9.7 + 10i across c. Its upper end is set by the negative ε₁, and just beyond it ε is −6.6 + 6.7i across c.", "The order of its spins splits polarisations that the structure makes alike, so its contrast between polarisations and any hyperbolic range may owe something to that order, and aren't given as values."]}, "run_times": {"this_property": ["r²SCAN+rVV10 single point with independent-particle optics (10 atoms, 360 k-points, 90-point k-mesh for the optics, 147 bands, k·p interpolation between the k-points, spin-polarised): 56 s on 16 vCPUs (AMD EPYC)."]}}